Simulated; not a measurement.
{"formula": "NaAgSnCl6", "space_group": "P-31c", "property": "band gap", "method": {"name": "HSE06, without phonons or spin–orbit coupling, but for the values that name the coupling", "program": "dft", "known_error": "In our tests on 80 compounds of Cu or Ag, HSE06 missed the measured gap by 0.35 eV on average, and was usually too narrow."}, "notes": ["The change that spin–orbit coupling makes to the gap is from HSE06 made self-consistent with it."], "values": {"band_gap_eV": 2.85, "gap_type": "direct", "valence_top_at": "Γ", "conduction_bottom_at": "Γ", "least_direct_gap_eV": 2.85, "band_gap_with_spin_orbit_eV": 2.83, "least_direct_gap_with_spin_orbit_eV": 2.83}, "structure": {"cell": {"a": 6.631, "c": 11.56}, "sites": [["Na", "2c", "1/3", "2/3", 0.25], ["Ag", "2b", 0, 0, 0], ["Sn", "2d", "2/3", "1/3", 0.25], ["Cl", "12i", 0.0318, 0.3626, 0.6271]], "relaxed_in": "r²SCAN+rVV10", "starting_structure": "a calculated one from the Alexandria database"}, "ground_state": {"method": "r²SCAN+rVV10", "program": "dft", "energy_above_hull_meV_per_atom": 15, "band_gap_eV": 1.92, "band_gap_with_spin_orbit_eV": 1.89, "magnetic_order": "none"}, "run_times": {"this_property": ["HSE06 single point with band energies (18 atoms, 32 k-points, bands at 1 k-point): 16 s on 16 vCPUs (AMD EPYC).", "HSE06 single point (18 atoms, 12 k-points): 7 s on 16 vCPUs (AMD EPYC).", "HSE06+SOC single point (18 atoms, 12 k-points): 42 s on 16 vCPUs (AMD EPYC).", "Together these used 17 vCPU-minutes."]}}